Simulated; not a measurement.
{"formula": "Nb2Cu3Zn", "space_group": "P6_3/mmc", "property": "orbital make-up of the electronic states", "method": {"name": "r²SCAN, with Löwdin's projections of the states", "program": "our DFT code", "known_error": "In our tests on 61 crystals, our DFT code and VASP agreed within 0.05 eV on a centre and 1 point on a share nine times in ten, but another choice of orbitals often changes a share by 10 to 60% of itself, and typically moves a centre by 0.1 eV, or by 0.3 for an early metal's d and 0.7 for a metal's p."}, "notes": ["Our DFT code projects the states on free atoms' orbitals, made orthogonal by Löwdin's method, and our own script averages over energy, so counts and shares are approximate.", "A shell's centre is the mean energy of the middle 80% of its filled states, over all its element's atoms, and its marks are the means around their 10% and 90% points. Its count includes its share of the bonds, so a formally empty shell has one too.", "In our tests against measurement (in arXiv:1505.05245 and arXiv:2007.11150), r²SCAN put the d states of Zn and Cd 1.6 to 3.2 eV too high.", "Energies are from the Fermi level, and states are counted down to −12 eV, or −17 for Nb 4d and Zn 3d. A shell may have gaps between its marks, so its centre is a mean and needn't be a level. Weight in a distant band can pull a mark far out, and the centre too.", "Densities of states are of both spins, and are converged to about 5%, except beside narrow peaks and in dips. Those at the Fermi level are averaged over about 0.1 eV, so beside a steep edge they take in its tail.", "The rest of the states lies in shells that aren't named, such as most elements' outer s, or in no orbital, as between the atoms. Most metals' empty p shells aren't projected on, so their neighbours' counts and shares take in part of that weight.", "The remaining notes are on the crystal's structure and ground state.", "r²SCAN can give a metal moments that are too large, or that the real one lacks, and can choose the wrong order."], "values": {"filled_shells": {"Nb 4d": {"electrons_per_atom": 4.5, "centre_eV": -2.04, "lower_mark_eV": -5.1, "upper_mark_eV": -0.4}, "Cu 3d": {"electrons_per_atom": 9.7, "centre_eV": -3.35, "lower_mark_eV": -4.5, "upper_mark_eV": -2.0}, "Zn 3d": {"electrons_per_atom": 9.9, "centre_eV": -7.39, "lower_mark_eV": -7.6, "upper_mark_eV": -6.8}}, "states_at_the_fermi_level_per_eV_per_atom": 0.73, "mean_states_per_eV_per_atom_in_ranges_from_the_fermi_level": {"−1.5 to 0 eV": 0.85, "−0.3 to 0 eV": 0.58, "0 to 0.3 eV": 0.92, "0 to 1.5 eV": 0.54}, "shares_at_the_fermi_level_percent": {"Nb 4d": 66, "Cu 3d": 13, "Zn 3d": 1, "the rest": 20}, "states_at_the_fermi_level_per_eV_per_atom_of_its_element": {"Nb 4d": 1.44, "Cu 3d": 0.19, "Zn 3d": 0.025}}, "structure": {"cell": {"a": 4.946, "c": 7.881}, "sites": [["Nb", "4f", "1/3", "2/3", 0.0624], ["Cu", "6h", 0.8294, 0.6588, 0.25], ["Zn", "2a", 0, 0, 0]], "relaxed_in": "r²SCAN", "starting_structure": "a calculated one from the Alexandria database"}, "ground_state": {"method": "r²SCAN", "program": "our DFT code", "energy_above_hull_meV_per_atom": 65, "magnetic_order": "ferromagnetic"}, "notes_on_the_results": {"notes": ["Within 1.5 eV of the Fermi level the density of states, per eV and atom and averaged over about 0.1 eV, is highest (1.23) at −1.15 eV. It stays above half of that from −1.43 to −0.23 eV. Within 1.5 eV of the Fermi level it is lowest (0.22) at +0.85 eV."]}, "run_times": {"this_property": ["Our DFT code, r²SCAN single point with density of states (12 atoms, 320 k-points, 2,025-point k-mesh for the density of states, spin-polarised): 54 s on 16 vCPUs (Intel Xeon)."]}}